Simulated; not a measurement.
{"material": "HfO2 with Al on 6.25% of the cation sites, compensating vacancies on 1.56% of the O sites and uncompensated vacancies on 3.12% of the O sites, stress-free", "series": ["HfO2 with 2 Al on cation sites, 1 anion vacancy and n uncompensated anion vacancies, in a cell of 32 formula units, stress-free: the number n changes", "Fluorite oxides with 2 Al on cation sites, 1 anion vacancy and 2 uncompensated anion vacancies, in a cell of 32 formula units, stress-free: the host changes", "HfO2 with 2 X on cation sites, 1 anion vacancy and 2 uncompensated anion vacancies, in a cell of 32 formula units, stress-free: the element X changes"], "method": "Plane-wave PAW DFT in our DFT code, with static nuclei, in a neutral periodic cell of 32 formula units, Hf30Al2O61. Structures were searched with the learned potential PET-MAD, which also proposed the steps, and relaxed on r²SCAN+rVV10's forces at the k-point (¼, ¼, ¼). Values in r²SCAN, PBEsol and LDA are each relaxed again in that functional, on its own lattice, and HSE06's are single points on the r²SCAN+rVV10 structures. Energies, gaps and charges are taken on four k-points that include Γ, after a search for lower electronic states, which also tries spin in the main method, and in the others if the gap is narrow. A gap is between the last filled and the first empty level there, a defect's included. The smooth cutoff is centred at 570 eV, or 510 eV in HSE06. The cell's edges are free and its angles held. The polar phase's long axis is a, its polar and spacer layers alternate along b, and its polar axis is c. Space groups are those of the pure oxides. The starting state was tested for a plateau by relaxing its atoms further, towards 0.001 eV/Å, and then its cell if they moved, and any fall of over 0.5 meV per formula unit was kept. The reversed states and any minimum on a route weren't tested so. The cations are in one fixed quasi-random arrangement. Coordinations are Hoppe's effective ones, with their weighted bond lengths. The dopants' and vacancies' sites aren't searched again in the reversed state, so it can differ in energy. Uniform reversal is a climbing elastic band on which the rows of anions along c are held in step, as is the ions' net shift along a and b. The atoms are otherwise free. A barrier is its top over the starting state. That top wasn't tested for a second unstable direction, so a lower way may lie beside it. The polarisation is half the charge that a reversal moves along c, by Berry phases. Those phases, and the images' and the reversed state's energies, are at (¼, ¼, ¼). The steepest slope is the field along c at which the band's own path would run downhill throughout. Nothing is relaxed in a field, so it only estimates the intrinsic coercive field. Real films switch by nuclei and moving walls, at lower fields.", "known_errors": ["The checks against measurements give mean differences, for r²SCAN+rVV10 unless another method is named. Our marks were set beforehand. A value's is in brackets, and changes between compositions or stresses have to be within 50% of their size, with 80% going the right way.", "The polarisation by the tetragonal route, against spontaneous ones inferred from Y-doped HfO2 films: 12% off on 3 values (mark 20%). This met our marks.", "That polarisation, against √3 times the remanent one of (111) HfO2 films with Ce, Y or Zr: 2.1 times as large on 5 values (mark 20%); the changes are 46% off; 2 of 2 go the right way. This missed our marks. A remanent value counts only the part of a film that is polar and switches.", "The steepest slope of a uniform reversal's energy against its polarisation, on the route where it's least, against the coercive fields along c of (111) HfO2 films with Ce, Y or Zr: 7.7 times as large on 5 values (mark 50%). This missed our marks. Films switch by nuclei and moving walls.", "Barriers have no measured values. Other dopants weren't checked, nor the effects of vacancies or strain.", "VASP's r²SCAN+rVV10 differs by 4% on 22 barriers (of 74 meV per formula unit on average).", "In undoped crystals, on 24 barriers (of 106 meV per formula unit on average), the differences from the RPA are 5% for r²SCAN+rVV10, 7% for r²SCAN, 5% for PBEsol, 9% for LDA and 12% for HSE06.", "The free path is searched twice, the second time harder, and the lower sound one is kept. ", "Our DFT code warns that the Berry phases' mesh is coarse, but 2×2×4 k-points changed 15 polarisations by 0.3% at most.", "Another quasi-random arrangement of the dopants changed 48 uniform barriers by 11% on average, and 37 meV per formula unit at most."], "doubts": ["Some of these results are doubtful; see the notes after them."], "starting_state": {"r²SCAN+rVV10": {"a_b_c_A": [5.211, 4.989, 5.011], "volume_per_cation_site_A3": 32.56, "by_element": {"Al": {"coordination": 5.1, "bond_A": 1.895, "bader_charge_e": 2.59}, "Hf": {"coordination": 6.4, "bond_A": 2.124, "bader_charge_e": 2.64}, "O": {"coordination": 3.3, "bond_A": 2.105, "bader_charge_e": -1.39}}, "mean_anion_shifts_from_fluorite_A": {"tetragonal_along_a": 0.359, "polar_along_c": 0.26, "antipolar_along_c": 0.275}}, "gap_eV": {"r²SCAN+rVV10": 1.2, "HSE06": 1.78}}, "uniform_reversal": {"by the tetragonal structure": {"motion": "The threefold oxygens go back through their fluorite sites, and the same layers end polar.", "barrier_meV_per_formula_unit": {"r²SCAN+rVV10": 93.1, "r²SCAN": 88.9, "PBEsol": 87.2, "LDA": 93.5, "HSE06": 86.1}, "polarisation_uC_per_cm2": {"r²SCAN+rVV10": 51.7, "r²SCAN": 49.9, "LDA": 54.8}, "no_polarisation": {"PBEsol": "The Berry phase's branch couldn't be followed from one image to the next."}, "steepest_slope_as_a_field_there_and_back_MV_per_cm": {"r²SCAN+rVV10": [18.6, 8.0], "r²SCAN": [18.6, 8.1], "LDA": [16.9, 9.0]}, "reversed_state's_energy_meV_per_formula_unit": {"r²SCAN+rVV10": 67.8, "r²SCAN": 67.2, "PBEsol": 62.5, "LDA": 66.0}, "r²SCAN+rVV10": {"tetragonal_minimum": "a distorted one, in which only 53% of the Hf and Zr that could have eight bonds keep them", "anions'_mean_travel_against_the_cations_A": 0.525, "effective_charge_of_an_anion_over_that_travel_e": -2.1, "images": {"charge_switched_uC_per_cm2": [0.0, 4.2, 8.7, 13.4, 18.3, 22.7, 26.2, 35.9, 43.8, 55.9, 73.8, 82.3, 88.7, 95.7, 103.3], "energy_meV_per_formula_unit": [0.0, 6.3, 21.7, 39.3, 52.6, 58.4, 59.7, 54.9, 50.9, 71.1, 93.2, 86.5, 77.7, 72.2, 67.8], "largest_force_left_eV_per_A": 0.07}}, "top": {"r²SCAN+rVV10": {"a_b_c_A": [5.206, 5.018, 5.025], "volume_per_cation_site_A3": 32.82, "by_element": {"Al": {"coordination": 4.6, "bond_A": 1.887, "bader_charge_e": 2.58}, "Hf": {"coordination": 6.1, "bond_A": 2.115, "bader_charge_e": 2.65}, "O": {"coordination": 3.1, "bond_A": 2.096, "bader_charge_e": -1.39}}, "mean_anion_shifts_from_fluorite_A": {"tetragonal_along_a": 0.329, "polar_along_c": -0.14, "antipolar_along_c": -0.149}}, "gap_eV": {"r²SCAN+rVV10": 1.28, "HSE06": 1.87}}}, "with the layers changing roles": {"motion": "The spacer layers turn polar as the polar ones turn into spacers. Halfway is the Pbcn structure, or the tetragonal one where the antipolar shift vanishes.", "barrier_meV_per_formula_unit": null, "polarisation_uC_per_cm2": {"PBEsol": 46.3}, "no_polarisation": {"r²SCAN+rVV10": "The gap falls under 0.15 eV on this route.", "r²SCAN": "The gap falls under 0.15 eV on this route.", "LDA": "The gap falls under 0.15 eV on this route."}, "reversed_state's_energy_meV_per_formula_unit": {"r²SCAN+rVV10": 67.7, "r²SCAN": 65.2, "PBEsol": 62.5, "LDA": 66.6}, "no_field": "In PBEsol the band takes another way, or is too irregular for one.", "antipolar_shift_near_halfway_A": {"r²SCAN+rVV10": 0.04, "r²SCAN": 0.0, "PBEsol": 0.03, "LDA": 0.03}, "r²SCAN+rVV10": {"images": {"energy_meV_per_formula_unit": [0.0, 14.8, 42.4, 52.8, 32.1, 67.1, 96.1, 109.4, 110.7, 111.6, 108.3, 108.0, 119.0, 120.2, 126.0, 134.5, 121.8, 120.0, 116.8, 86.9, 87.7, 67.8, 67.9, 67.7], "largest_force_left_eV_per_A": 3.78}}, "top": {"r²SCAN+rVV10": {"a_b_c_A": [5.208, 5.017, 5.028], "volume_per_cation_site_A3": 32.85, "by_element": {"Al": {"coordination": 5.0, "bond_A": 1.919, "bader_charge_e": 2.58}, "Hf": {"coordination": 6.2, "bond_A": 2.117, "bader_charge_e": 2.64}, "O": {"coordination": 3.2, "bond_A": 2.104, "bader_charge_e": -1.38}}, "mean_anion_shifts_from_fluorite_A": {"tetragonal_along_a": 0.33, "polar_along_c": -0.166, "antipolar_along_c": 0.184}}, "gap_eV": {"r²SCAN+rVV10": 0.23, "HSE06": 0.67}}}, "across the cation planes": {"motion": "The threefold oxygens go on through a plane of cations, by the Pbcm structure. That moves charge the opposite way to the other two routes.", "barrier_meV_per_formula_unit": {"r²SCAN+rVV10": 167.2, "r²SCAN": 180.3, "PBEsol": 161.0, "LDA": 156.0, "HSE06": 193.3}, "polarisation_uC_per_cm2": {"r²SCAN+rVV10": 70.9, "r²SCAN": 72.4, "PBEsol": 70.4, "LDA": 70.0}, "steepest_slope_as_a_field_there_and_back_MV_per_cm": {"r²SCAN+rVV10": [19.9, 15.9], "r²SCAN": [20.8, 17.3], "PBEsol": [19.4, 16.4], "LDA": [20.4, 16.5]}, "reversed_state's_energy_meV_per_formula_unit": {"r²SCAN+rVV10": 52.9, "r²SCAN": 51.0, "PBEsol": 43.9, "LDA": 47.4}, "r²SCAN+rVV10": {"anions'_mean_travel_against_the_cations_A": 0.738, "effective_charge_of_an_anion_over_that_travel_e": -2.05, "images": {"charge_switched_uC_per_cm2": [0.0, 6.3, 16.5, 31.8, 51.5, 73.3, 94.7, 111.7, 125.2, 135.2, 141.8], "energy_meV_per_formula_unit": [0.0, 8.1, 42.0, 99.4, 148.6, 167.3, 154.6, 127.6, 89.6, 60.9, 52.9], "largest_force_left_eV_per_A": 0.08}}, "top": {"r²SCAN+rVV10": {"a_b_c_A": [5.233, 4.939, 4.923], "volume_per_cation_site_A3": 31.81, "by_element": {"Al": {"coordination": 4.3, "bond_A": 1.89, "bader_charge_e": 2.28}, "Hf": {"coordination": 6.1, "bond_A": 2.118, "bader_charge_e": 2.65}, "O": {"coordination": 3.1, "bond_A": 2.091, "bader_charge_e": -1.38}}, "mean_anion_shifts_from_fluorite_A": {"tetragonal_along_a": 0.387, "polar_along_c": 0.63, "antipolar_along_c": 0.635}}, "gap_eV": {"r²SCAN+rVV10": 1.63, "HSE06": 2.21}}}}, "easiest_uniform_route": {"r²SCAN+rVV10": "by the tetragonal structure", "r²SCAN": "by the tetragonal structure", "PBEsol": "by the tetragonal structure", "LDA": "by the tetragonal structure", "HSE06": "by the tetragonal structure"}, "lowest_free_path_found": {"no_result": "PET-MAD would relax an uncompensated vacancy as a charged one, so it searched for a free path with those filled. "}, "changes": {"from": "HfO2 with Al on 6.25% of the cation sites and compensating vacancies on 1.56% of the O sites, stress-free", "the barrier to uniform reversal by the tetragonal structure, in meV per formula unit": {"r²SCAN+rVV10": 33.0, "r²SCAN": 33.1, "PBEsol": 31.1, "LDA": 33.5, "HSE06": 31.7, "methods_agree_on_the_sign": "yes"}, "the barrier to uniform reversal across the cation planes, in meV per formula unit": {"r²SCAN+rVV10": 12.6, "r²SCAN": 11.7, "PBEsol": 7.8, "LDA": 8.3, "HSE06": 9.6, "methods_agree_on_the_sign": "yes"}, "the polarisation that reverses by the tetragonal structure, in μC/cm²": {"r²SCAN+rVV10": 7.2, "r²SCAN": 8.0, "LDA": 6.5, "methods_agree_on_the_sign": "yes among these, but there is no value in PBEsol"}, "the polarisation that reverses across the cation planes, in μC/cm²": {"r²SCAN+rVV10": -1.5, "r²SCAN": -1.5, "PBEsol": -1.0, "LDA": -0.7, "methods_agree_on_the_sign": "yes"}}, "r²SCAN+rVV10_structure_at_the_top_by_the_tetragonal_structure": {"cell_A": [[10.413, 0.0, 0.0], [0.0, 10.035, 0.0], [0.0, 0.0, 10.05]], "fractional_positions": {"Al": "0.9852 0.9901 0.0227; 0.2657 0.4987 0.2735", "Hf": "0.9966 0.0031 0.5287; 0.0049 0.2484 0.2656; 0.0138 0.2373 0.7865; 0.9938 0.5091 0.0256; 0.9868 0.5047 0.5185; 0.0091 0.7569 0.2641; 0.9935 0.7427 0.7660; 0.2661 0.0113 0.2858; 0.2658 0.0166 0.7670; 0.2428 0.2502 0.0358; 0.2294 0.2667 0.5130; 0.2582 0.5051 0.7766; 0.2540 0.7363 0.0415; 0.2387 0.7418 0.5191; 0.4874 0.0057 0.0292; 0.4909 0.0063 0.5316; 0.5137 0.2476 0.2818; 0.5146 0.2437 0.7865; 0.4885 0.5067 0.0336; 0.4878 0.4975 0.5248; 0.4999 0.7453 0.2697; 0.5092 0.7417 0.7759; 0.7641 0.0004 0.2746; 0.7681 0.0072 0.7824; 0.7542 0.2346 0.0229; 0.7411 0.2418 0.5285; 0.7550 0.5004 0.2767; 0.7575 0.5004 0.7784; 0.7379 0.7436 0.0269; 0.7327 0.7419 0.5243", "O": "0.1591 0.1342 0.1744; 0.1001 0.1326 0.4112; 0.1488 0.1289 0.6563; 0.1038 0.0943 0.9167; 0.0797 0.3530 0.1075; 0.1580 0.3853 0.3638; 0.0753 0.3583 0.6213; 0.1694 0.3532 0.8695; 0.1555 0.6100 0.1657; 0.0849 0.6457 0.4146; 0.1394 0.6177 0.6535; 0.1082 0.6384 0.9045; 0.0895 0.8621 0.1007; 0.1614 0.8734 0.3783; 0.0975 0.8719 0.6511; 0.3997 0.1363 0.1557; 0.3571 0.1374 0.4136; 0.3983 0.1295 0.6652; 0.3602 0.1360 0.9082; 0.3283 0.4098 0.1276; 0.4048 0.3884 0.3737; 0.3287 0.3978 0.6234; 0.4190 0.3932 0.8740; 0.3391 0.6340 0.3724; 0.3900 0.6390 0.6394; 0.3573 0.6326 0.9010; 0.3413 0.8861 0.1386; 0.4201 0.8931 0.3770; 0.3324 0.8964 0.6187; 0.3937 0.8830 0.8795; 0.6503 0.1103 0.1474; 0.6078 0.1092 0.3984; 0.6486 0.1059 0.6495; 0.6132 0.1010 0.9003; 0.5833 0.3542 0.1243; 0.6598 0.3585 0.3806; 0.5746 0.3451 0.6209; 0.6734 0.3447 0.8708; 0.6388 0.6107 0.1477; 0.5926 0.6134 0.3964; 0.6381 0.6049 0.6480; 0.6052 0.6066 0.8970; 0.5827 0.8515 0.1104; 0.6704 0.8480 0.3598; 0.5786 0.8473 0.6150; 0.6696 0.8464 0.8611; 0.9084 0.1211 0.1312; 0.8553 0.1359 0.3961; 0.8980 0.1282 0.6566; 0.8388 0.3808 0.1336; 0.9087 0.3889 0.3766; 0.8275 0.3891 0.6267; 0.9169 0.3881 0.8813; 0.8936 0.6305 0.1489; 0.8439 0.6320 0.3968; 0.8855 0.6295 0.6469; 0.8564 0.6344 0.8974; 0.8417 0.8834 0.1219; 0.9199 0.8973 0.3719; 0.8419 0.8816 0.6242; 0.9288 0.9013 0.8746"}}, "notes_on_the_results": {"doubts": ["In images of the route by the tetragonal structure, our DFT code warned of no_initial_moments.", "A force of 3.78 eV/Å is left in the top of the route with the layers changing roles, so its energy isn't given.", "In r²SCAN and LDA, the top of the route with the layers changing roles didn't settle, so it has no value there.", "In r²SCAN the band with the layers changing roles doubles back, so its top isn't counted as this route's barrier.", "In PBEsol the band with the layers changing roles doubles back, so its top isn't counted as this route's barrier.", "In images of the route with the layers changing roles, our DFT code warned of changed_order and no_initial_moments."]}, "run_times": ["tighter r²SCAN+rVV10 relaxations of the phases in our DFT code, 5 runs (93 atoms): 117 to 248 s each on 8 vCPUs (Intel Xeon).", "one route's r²SCAN+rVV10 relaxations and elastic bands in our DFT code, with starts and steps from PET-MAD, 5 runs (93 atoms): 2,603 to 22,271 s each on 8 vCPUs (AMD EPYC, AMD EPYC 9755).", "a search for paths with PET-MAD, and its r²SCAN+rVV10 saddles in our DFT code, 2 runs (93 atoms): 2,275 to 2,665 s each on 16 vCPUs (AMD EPYC 9755, Intel Xeon 6975P-C).", "r²SCAN+rVV10 single points in our DFT code, with a search for lower electronic states and Bader charges (93 atoms): 4,461 s on 8 vCPUs (AMD EPYC 9755).", "the phases, bands and saddle relaxed again in r²SCAN, in our DFT code, with steps from PET-MAD (93 atoms): 29,916 s on 8 vCPUs (AMD EPYC).", "tighter r²SCAN relaxations of the phases in our DFT code (93 atoms): 254 s on 8 vCPUs (AMD EPYC).", "r²SCAN single points in our DFT code, with a search for lower electronic states (93 atoms): 734 s on 8 vCPUs (AMD EPYC).", "the phases, bands and saddle relaxed again in PBEsol, in our DFT code, with steps from PET-MAD (93 atoms): 17,105 s on 8 vCPUs (Intel Xeon 6975P-C).", "tighter PBEsol relaxations of the phases in our DFT code (93 atoms): 243 s on 8 vCPUs (AMD EPYC 9755).", "PBEsol single points in our DFT code, with a search for lower electronic states (93 atoms): 238 s on 8 vCPUs (AMD EPYC 9755).", "the phases, bands and saddle relaxed again in LDA, in our DFT code, with steps from PET-MAD (93 atoms): 12,440 s on 8 vCPUs (AMD EPYC 9755).", "tighter LDA relaxations of the phases in our DFT code (93 atoms): 226 s on 8 vCPUs (AMD EPYC 9755).", "LDA single points in our DFT code, with a search for lower electronic states (93 atoms): 475 s on 8 vCPUs (AMD EPYC 9755).", "HSE06 single points in our DFT code, with a search for lower electronic states (93 atoms): 280 s on one H100.", "r²SCAN+rVV10 single points in our DFT code, with a search for lower electronic states and Berry phases (93 atoms): 13,775 s on 8 vCPUs (AMD EPYC 9755).", "r²SCAN single points in our DFT code, with a search for lower electronic states and Berry phases (93 atoms): 9,167 s on 8 vCPUs (AMD EPYC).", "PBEsol single points in our DFT code, with a search for lower electronic states and Berry phases (93 atoms): 3,351 s on 8 vCPUs (AMD EPYC 9755).", "LDA single points in our DFT code, with a search for lower electronic states and Berry phases (93 atoms): 2,947 s on 8 vCPUs (AMD EPYC 9755)."]}